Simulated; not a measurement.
{"formula": "C20H14BrClN2O2", "space_group": "P-1", "property": "band gap", "method": {"name": "HSE06, without phonons or spin–orbit coupling, but for the values that name the coupling", "program": "dft", "known_error": ""}, "notes": ["HSE06's band edges were sought on its k-mesh, at points where the ground state's bands lie at or near their edges, and where its own levels pointed to a narrower gap. So a place that symmetry doesn't fix is usually taken from those bands, and is only rough.", "Coordinates of k are in the reciprocal axes of the conventional cell."], "values": {"band_gap_eV": 3.35, "gap_type": "indirect", "valence_top_at": "zone-boundary point k = (0, 0.5, 0)", "conduction_bottom_at": "zone-boundary point k = (0.5, 0, 0)", "least_direct_gap_eV": 3.39, "least_direct_gap_at": "near k = (0.19, 0, −0.14)", "band_gap_with_spin_orbit_eV": 3.35}, "structure": {"cell": {"a": 6.956, "b": 10.578, "c": 12.291, "alpha": 71.08, "beta": 83.63, "gamma": 86.1}, "sites": [["C", "2i", 0.0672, 0.2451, 0.2436], ["C", "2i", 0.0688, 0.3705, 0.1598], ["C", "2i", 0.1388, 0.6781, 0.2344], ["C", "2i", 0.1541, 0.6636, 0.3489], ["C", "2i", 0.1538, 0.8047, 0.1531], ["C", "2i", 0.1818, 0.9156, 0.1843], ["C", "2i", 0.1846, 0.7732, 0.3837], ["C", "2i", 0.1982, 0.9026, 0.3003], ["C", "2i", 0.2229, 0.0207, 0.3335], ["C", "2i", 0.2262, 0.1562, 0.2459], ["C", "2i", 0.2265, 0.4078, 0.0779], ["C", "2i", 0.2807, 0.0751, 0.5966], ["C", "2i", 0.3062, 0.1919, 0.635], ["C", "2i", 0.3144, 0.3243, 0.562], ["C", "2i", 0.3233, 0.1651, 0.7527], ["C", "2i", 0.3436, 0.4266, 0.6051], ["C", "2i", 0.3563, 0.2659, 0.7967], ["C", "2i", 0.3695, 0.3958, 0.7213], ["C", "2i", 0.3862, 0.1948, 0.1647], ["C", "2i", 0.3854, 0.3199, 0.0807], ["H", "2i", 0.056, 0.562, 0.8422], ["H", "2i", 0.059, 0.7857, 0.6955], ["H", "2i", 0.1152, 0.5921, 0.2088], ["H", "2i", 0.1386, 0.5665, 0.4142], ["H", "2i", 0.1896, 1.0134, 0.1197], ["H", "2i", 0.2198, 0.8397, 0.5054], ["H", "2i", 0.2259, 0.5054, 0.0124], ["H", "2i", 0.2681, 0.1963, 0.4237], ["H", "2i", 0.3, 0.3508, 0.4702], ["H", "2i", 0.3109, 0.063, 0.8095], ["H", "2i", 0.3485, 0.5296, 0.5502], ["H", "2i", 0.3729, 0.2442, 0.8876], ["H", "2i", 0.5115, 0.1275, 0.1686], ["H", "2i", 0.5097, 0.3486, 0.0177], ["O", "2i", 0.1971, 0.7508, 0.4965], ["O", "2i", 0.2768, 0.9603, 0.663], ["N", "2i", 0.2379, 0.9998, 0.4423], ["N", "2i", 0.2619, 0.1026, 0.481], ["Br", "2i", 0.1262, 0.8237, 0.9961], ["Cl", "2i", 0.4283, 0.5233, 0.7705]], "relaxed_in": "r²SCAN+rVV10", "starting_structure": "a measured one from the Crystallography Open Database"}, "ground_state": {"method": "r²SCAN+rVV10", "program": "dft", "energy_above_hull_meV_per_atom": 299, "band_gap_eV": 2.62, "magnetic_order": "none"}, "notes_on_the_results": {"notes": ["Spin–orbit coupling doesn't change the gap in r²SCAN on this structure, and so is taken not to change HSE06's.", "The remaining notes are on the crystal's structure and ground state.", "Its volume ends 7% smaller than in the measured structure from which it began. The calculation leaves out thermal and zero-point expansion."]}, "run_times": {"this_property": ["HSE06 single point with band energies (80 atoms, 8 k-points, bands at 6 k-points): 36 s on 32 vCPUs (Intel Xeon).", "r²SCAN single point, 2 runs (80 atoms): 10 s (12 k-points) and 29 s (54 k-points) on 16 vCPUs (Intel Xeon).", "r²SCAN single point with band energies, 2 runs (80 atoms, 12 k-points): 35 s (bands at 44 k-points) and 57 s (bands at 84 k-points) on 16 vCPUs (Intel Xeon).", "r²SCAN+SOC single point with band energies (80 atoms, 12 k-points, with a search for the band edges over many further k-points): 55 s on 16 vCPUs (Intel Xeon).", "Together these used 69 vCPU-minutes.", "Of these, the runs added for a study of the band edges with spin–orbit coupling (methods run: r²SCAN, r²SCAN+SOC) used 50 vCPU-minutes.", "A calculation may also rest on runs that weren't added for it."]}}